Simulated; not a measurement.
{"formula": "TlMnVBr6", "space_group": "C2", "property": "orbital make-up of the electronic states", "method": {"name": "r²SCAN+U+rVV10 (U = 1.7 eV on Mn and 1 eV on V), with Löwdin's projections of the states", "program": "our DFT code", "known_error": "In our tests on eleven compounds of Cr to Ni, VASP's U, which acts on other orbitals than our DFT code's, gave the d states 1 to 9 points more of the valence edge, in one made the lowest empty state another band's, and moved the d states' centre up by up to 0.4 eV and the anion's p down by up to 0.6 in the five where those were compared, while another choice of orbitals often changes a share by 10 to 60% of itself."}, "notes": ["Our DFT code projects the states on free atoms' orbitals, made orthogonal by Löwdin's method, and our own script averages over energy, so counts and shares are approximate.", "A shell's centre is the mean energy of the middle 80% of its filled states, over all its element's atoms, and its marks are the means around their 10% and 90% points. Its count includes its share of the bonds, so a formally empty shell has one too.", "Energies are from the valence-band top, and states are counted down to −12 eV, or −17 for Tl 6s, Tl 6p, V 3d and Br 4p. A shell may have gaps between its marks, so its centre is a mean and needn't be a level. Weight in a distant band can pull a mark far out, and the centre too.", "The U lowers the filled states of the shell that it acts on and raises the empty ones, so these figures depend on its size.", "The shares of the highest filled and the lowest empty state are means over any states that are degenerate with them. Those within 0.3 eV can differ, since a flatter band nearby can outweigh that state.", "The rest of the states lies in shells that aren't named, such as most elements' outer s, or in no orbital, as between the atoms. Most metals' empty p shells aren't projected on, so their neighbours' counts and shares take in part of that weight.", "These states are calculated without spin–orbit coupling, which would split Br 4p and Tl 6p.", "The remaining notes are on the crystal's structure and ground state.", "In our tests on five chlorides and bromides, the gap in r²SCAN with a U was up to 1.5 eV too narrow.", "r²SCAN+U+rVV10 can choose the wrong magnetic order, or give one to a crystal that really has none.", "With a U, an order of the d orbitals can distort a crystal far more than it really does."], "caution": "The crystal's structure or ground state is in some doubt; see the notes after the results.", "structure": {"cell": {"a": 6.808, "b": 11.772, "c": 7.001, "beta": 90.7}, "sites": [["Tl", "2a", 0, 0, 0], ["Mn", "2b", 0, 0.3319, 0.5], ["V", "2b", 0, 0.6676, 0.5], ["Br", "4c", 0.1222, 0.5058, 0.7166], ["Br", "4c", 0.1775, 0.8084, 0.715], ["Br", "4c", 0.1962, 0.1814, 0.7136]], "relaxed_in": "r²SCAN+U+rVV10 (U = 1.7 eV on Mn and 1 eV on V)", "starting_structure": "a calculated one from the Alexandria database"}, "values": {"filled_shells": {"Tl 6s": {"electrons_per_atom": 2.0, "centre_eV": -3.75, "lower_mark_eV": -5.2, "upper_mark_eV": -0.7}, "Tl 6p": {"electrons_per_atom": 0.8, "centre_eV": null, "lower_mark_eV": null, "upper_mark_eV": -1.4}, "Mn 3d": {"electrons_per_atom": 5.2, "centre_eV": -3.47, "lower_mark_eV": -4.3, "upper_mark_eV": -1.4}, "V 3d": {"electrons_per_atom": 3.4, "centre_eV": -2.08, "lower_mark_eV": -4.2, "upper_mark_eV": -0.6}, "Br 4p": {"electrons_per_atom": 5.5, "centre_eV": -2.42, "lower_mark_eV": -4.2, "upper_mark_eV": -1.0}}, "shares_within_0.3_eV_of_the_valence_band_top_percent": {"Br 4p": 68, "Mn 3d": 13, "Tl 6s": 10, "V 3d": 7, "Tl 6p": 1, "the rest": 1}, "shares_within_0.3_eV_of_the_conduction_band_bottom_percent": {"V 3d": 83, "Br 4p": 14, "Tl 6p": 1, "Tl 6s": 1, "the rest": 1}, "shares_of_the_highest_filled_state_percent": {"Br 4p": 72, "Mn 3d": 14, "Tl 6s": 13, "V 3d": 1}, "shares_of_the_lowest_empty_state_percent": {"V 3d": 87, "Br 4p": 7, "Tl 6p": 3, "the rest": 2}, "other_spins_edge_below_the_valence_band_top_eV": 0.36, "other_spins_edge_above_the_conduction_band_bottom_eV": 1.33, "top_and_bottom_have_opposite_spins": false}, "ground_state": {"method": "r²SCAN+U+rVV10", "program": "our DFT code", "energy_above_hull_meV_per_atom": 43, "magnetic_order": "ferromagnetic", "kind_of_order_is_decided_in_this_method": false}, "notes_on_the_results": {"notes": ["Part of Tl 6p lies far down, among the s bands, which pull its lower mark down to −14.7 eV, and can pull its centre too, which comes out at −5.21 eV, so neither is given as a value.", "The remaining notes are on the crystal's structure and ground state.", "The crystal's relaxation began in space group P312 with 9 atoms in the primitive cell, and didn't keep that symmetry.", "The magnetic order is undecided, since the lowest states are too close to rank with confidence.", "The gap depends on the order: in r²SCAN+U+rVV10 and on the same k-points, another state, with opposed spins and no net moment, has a gap that is 0.25 eV wider.", "The electrons with a U may settle in several states, and this is the lowest that a search found in this cell."]}, "run_times": {"this_property": ["Our DFT code, r²SCAN+U+rVV10 single point with density of states (9 atoms, 100 k-points, 800-point k-mesh for the density of states, spin-polarised): 1.9 min on 16 vCPUs (Intel Xeon)."]}}